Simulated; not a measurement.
{"formula": "La3Y3Au4", "space_group": "Amm2", "property": "relaxed structure and formation energy", "method": {"name": "r²SCAN", "program": "our DFT code", "known_error": "On alloys and other crystals with few anions or none in our tests, it missed measured formation enthalpies by 0.05 eV per atom and volumes by 1.5% on average. Its competing phases and elements may have used any of our builds. Put on one zero, their energies agreed within 0.13 meV per atom in nine of ten, but about one magnetic run in fifty ended in another state."}, "notes": ["The values with spin–orbit coupling rest on a further run, with no atom moved and the spins started along c. All the others leave it out. In our tests on six compounds, our DFT code and VASP differed by 0.01 eV per atom on average in the coupling's effect on the formation energy.", "The hull is built from a list of measured and predicted phases of these elements, in the same method. Most of those were relaxed by a learned potential and then loosely by DFT, which in a few left the potential's cell as it was.", "In our tests the cohesive energies of 22 transition metals missed by 0.4 eV per atom on average, and a compound carries its elements' errors in proportion.", "The states at the Fermi level are averaged over about 0.1 eV.", "A label such as La1 counts that element's sites, in the structure's order.", "The formation energy is relative to double hcp La, hcp Y (ferromagnetic in r²SCAN, unlike the real metal; the moments lower that metal by about 40 meV per Y atom) and fcc Au.", "Our list of phases has no other structure of this formula, so none was compared."], "caution": "Some of these results are doubtful; see the notes after them.", "values": {"formation_energy_eV_per_atom": -0.731, "energy_above_hull_meV_per_atom": 43, "cohesive_energy_eV_per_atom": 4.52, "band_gap_eV": 0.0, "states_at_fermi_level_per_eV_per_atom": 0.94, "unenhanced_sommerfeld_coefficient_mJ_per_K2_per_mol_of_atoms": 2.21, "density_g_per_cm3": 8.88, "volume_Å3_per_atom": 27.5, "magnetic_order": "ferromagnetic", "kind_of_order_is_decided_in_this_method": false, "net_moment_μB_per_formula_unit": 0.45, "formation_energy_with_spin_orbit_eV_per_atom": -0.761, "band_gap_with_spin_orbit_eV": 0.0, "states_at_fermi_level_with_spin_orbit_per_eV_per_atom": 0.94, "dimensions_of_bonding": 3, "is_polar": true, "nearest_neighbours_Å": {"Y–Au": 2.99, "Au–Au": 3.08, "La–Au": 3.15}, "neighbours": {"La1": "6 Au (2 at 3.15 and 4 at 3.18 Å), 5 Y (4 at 3.75 and 1 at 3.82 Å) and 2 La at 3.95 Å", "La2": "6 Au (2 at 3.15, 2 at 3.20 and 2 at 3.22 Å), 4 Y (2 at 3.66 and 2 at 3.68 Å) and 3 La (1 at 3.93 and 2 at 3.95 Å)", "Y1": "6 Au (2 at 2.99 and 4 at 3.12 Å), 4 Y at 3.68 Å and 1 La at 3.82 Å", "Y2": "4 Au (1 at 3.10, 2 at 3.26 and 1 at 3.41 Å), 6 La (2 at 3.66, 2 at 3.68 and 2 at 3.75 Å) and 4 Y (2 at 3.68 and 2 at 3.95 Å)", "Au1": "6 La (2 at 3.15 and 4 at 3.22 Å), 1 Au at 3.17 Å and 2 Y at 3.26 Å", "Au2": "4 Y (2 at 2.99 and 2 at 3.26 Å), 1 Au at 3.17 Å and 4 La at 3.20 Å", "Au3": "1 Au at 3.08 Å, 4 Y (1 at 3.10, 2 at 3.12 and 1 at 3.41 Å) and 4 La (2 at 3.15 and 2 at 3.18 Å)"}, "lowest_mixture_of_other_formulas": [{"formula": "Y2Au", "space_group": "Pnma", "share_of_atoms": 0.45, "formation_energy_eV_per_atom": -0.709, "structure_is_from": "the Materials Project"}, {"formula": "LaAu", "space_group": "Cmcm", "share_of_atoms": 0.4, "formation_energy_eV_per_atom": -0.9, "structure_is_from": "the Materials Project"}, {"formula": "La2Au", "space_group": "Pnma", "share_of_atoms": 0.15, "formation_energy_eV_per_atom": -0.632, "structure_is_from": "the Materials Project"}], "energy_above_that_mixture_meV_per_atom": 43}, "structure": {"cell": {"a": 3.954, "b": 11.889, "c": 11.7}, "sites": [["La", "2a", 0, 0, 0], ["La", "4d", 0, 0.1652, 0.3475], ["Y", "2a", 0, 0, 0.6732], ["Y", "4e", 0.5, 0.2496, 0.5968], ["Au", "2b", 0.5, 0, 0.2101], ["Au", "2b", 0.5, 0, 0.4815], ["Au", "4e", 0.5, 0.1295, 0.8325]], "relaxed_in": "r²SCAN", "before_relaxation": {"source": "a calculated one from the Alexandria database", "space_group": "Amm2", "cell": {"a": 3.95, "b": 11.934, "c": 11.746}, "sites": [["La", "2a", 0, 0, 0], ["La", "4d", 0, 0.1663, 0.3445], ["Y", "2a", 0, 0, 0.6709], ["Y", "4e", 0.5, 0.249, 0.5938], ["Au", "2b", 0.5, 0, 0.209], ["Au", "2b", 0.5, 0, 0.4781], ["Au", "4e", 0.5, 0.1292, 0.8317]]}}, "notes_on_the_results": {"notes": ["DFT reaches this structure both by itself and after a learned potential has taken the relaxation's first steps. No distortion of lower symmetry was looked for, except any that an order of spins or orbitals brings, so the crystal may be unstable against one.", "In a separate calculation of its elastic constants at 0 K, a strain lowered the structure's energy, so it came out mechanically unstable. These values are for it undistorted.", "The magnetic order is undecided, since a rougher run with opposed spins, which are slight within the atomic spheres, ended near or below parallel spins and wasn't followed up. DFT often gives a metal weak moments that the real one lacks, so this one's may not be real."]}, "run_times": {"relaxation_and_ground_state": ["The learned potential PET-MAD, first guess at the structure, which DFT may not use (10 atoms): 13 s on 4 vCPUs (AMD EPYC).", "Our DFT code, r²SCAN single point, 8 runs (10 atoms): from 18 s (108 k-points, light settings) to 1.9 min (108 k-points, spin-polarised, light settings) on 4 vCPUs (AMD EPYC), summing to 7.9 min.", "Our DFT code, r²SCAN single point, 4 runs (spin-polarised): from 34 s (10 atoms, 108 k-points, light settings) to 88 s (10 atoms, 324 k-points) on 16 vCPUs (AMD EPYC), summing to 3.2 min.", "Our DFT code, r²SCAN relaxation, 4 runs (10 atoms, spin-polarised): from 37 s (64 k-points, 4 steps) to 1.8 min (168 k-points, 7 steps) on 16 vCPUs (AMD EPYC), summing to 4.7 min.", "Our DFT code, r²SCAN single point with band energies (10 atoms, 324 k-points, bands at 139 k-points, spin-polarised): 2.0 min on 16 vCPUs (AMD EPYC).", "Our DFT code, r²SCAN single point with density of states (10 atoms, 64 k-points, 512-point k-mesh for the density of states, spin-polarised): 45 s on 16 vCPUs (AMD EPYC).", "Our DFT code, r²SCAN+SOC single point with density of states (10 atoms, 64 k-points, 512-point k-mesh for the density of states): 1.8 min on 16 vCPUs (AMD EPYC).", "Together these used 3.9 vCPU-hours."]}}